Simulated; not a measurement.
{"material": "amorphous B₅₆Al₁₈Mg₁₈Si₈ oxide", "nominal_atomic_percent": {"Al": 7.35, "B": 22.86, "Mg": 7.35, "O": 59.18, "Si": 3.27}, "how_its_cells_were_made": "The learned potential PET-MAD-S 1.6 cooled 6 melts of about 99 atoms (starting temperature 2800 to 3400 K) at 78 to 94 K/ps, with its pressure corrected to DFT's, to 45% of their starting temperature, and then to 300 K in a few ps. VASP, in r²SCAN+rVV10 without spin, then relaxed each glass's atoms and volume at 0 K. Springs kept the hot anions from pairing. So fast a quench leaves more disorder than a real glass has, and the composition may really crystallise or unmix.", "caution": "Some of these results are doubtful; see the notes after them.", "cell": "Number 4 of 6. One cell's values scatter about the glass's.", "atoms_in_the_cell": {"Al": 7, "B": 23, "Mg": 7, "O": 60, "Si": 4}, "structure": {"method": "A learned potential's quench, last relaxed in r²SCAN+rVV10 by our DFT code.", "cubic_cell_side_angstrom": 10.612, "positions_angstrom": {"Al": [[0.84, 1.13, 6.98], [4.23, 1.73, 1.0], [2.47, 7.98, 0.27], [8.82, 4.39, 1.83], [5.3, 3.47, 8.79], [4.41, 5.56, 4.78], [2.33, 4.1, 6.27]], "B": [[4.27, 0.03, 4.87], [2.43, 4.98, 3.53], [4.41, 8.29, 5.28], [2.92, 0.9, 3.22], [10.38, 1.86, 1.91], [7.33, 9.26, 6.95], [2.8, 7.1, 6.74], [6.7, 7.22, 5.43], [4.86, 6.75, 0.47], [9.48, 2.87, 8.38], [6.61, 0.13, 0.49], [0.53, 0.62, 4.14], [3.11, 3.72, 9.93], [2.34, 10.24, 8.82], [6.88, 8.23, 1.0], [0.22, 4.25, 7.05], [9.87, 7.39, 6.42], [8.74, 8.12, 8.82], [6.94, 0.96, 5.92], [7.43, 2.21, 9.93], [8.54, 6.62, 0.28], [2.46, 7.45, 3.14], [6.14, 5.08, 6.81]], "Mg": [[5.16, 2.84, 4.15], [0.7, 8.32, 8.81], [8.25, 5.64, 7.98], [2.32, 5.8, 9.13], [0.77, 5.27, 0.88], [0.05, 3.61, 3.85], [9.2, 10.32, 0.16]], "O": [[9.37, 5.6, 0.67], [1.99, 7.23, 7.78], [1.66, 7.88, 4.15], [5.38, 0.42, 0.79], [3.81, 6.98, 10.27], [4.25, 0.29, 6.18], [3.68, 2.52, 10.18], [0.12, 1.76, 3.27], [1.32, 4.59, 7.75], [7.29, 0.09, 6.8], [3.47, 0.37, 8.62], [4.55, 9.37, 4.46], [2.19, 9.37, 9.86], [5.6, 7.88, 0.84], [5.23, 4.52, 6.0], [4.21, 1.05, 3.92], [8.48, 2.83, 9.3], [3.45, 8.22, 6.23], [2.06, 4.31, 10.49], [6.26, 2.82, 10.08], [7.19, 4.07, 1.66], [9.57, 4.13, 7.67], [9.13, 4.9, 3.51], [4.89, 2.99, 2.07], [9.59, 8.91, 9.58], [6.98, 8.58, 5.85], [1.31, 4.82, 2.85], [10.35, 1.93, 8.08], [7.59, 0.91, 10.43], [0.12, 0.92, 5.47], [2.86, 1.17, 1.93], [9.85, 7.46, 3.42], [1.16, 6.93, 10.39], [3.02, 4.1, 4.47], [10.55, 9.99, 3.62], [7.67, 8.79, 8.15], [5.08, 2.22, 7.6], [6.52, 4.56, 8.02], [7.3, 9.55, 0.87], [3.16, 6.2, 3.46], [2.0, 0.49, 4.11], [1.31, 10.3, 7.91], [5.48, 4.83, 3.54], [0.54, 3.92, 5.74], [5.22, 7.18, 5.05], [5.12, 5.49, 0.92], [9.63, 7.32, 7.77], [3.81, 4.43, 8.9], [6.65, 1.82, 5.07], [7.43, 6.85, 4.28], [10.07, 3.23, 1.65], [9.53, 6.24, 5.73], [7.89, 7.32, 1.25], [10.39, 8.48, 5.82], [2.48, 2.21, 6.85], [8.23, 6.87, 9.56], [6.86, 6.25, 6.55], [3.06, 5.86, 6.14], [2.63, 8.04, 1.98], [10.28, 0.9, 1.05]], "Si": [[3.82, 1.32, 7.36], [8.94, 6.36, 4.18], [0.17, 8.55, 4.2], [5.68, 4.4, 1.99]]}}, "density": {"method": "The volume that VASP's r²SCAN+rVV10 gave after the learned potential's quench.", "known_error": "It was 4% from the measured density (root mean square) in 45 oxide glasses and dense films.", "g_per_cm3": 2.33}, "thermal_conductivity": {"method": "Calculated by the harmonic theory of Allen and Feldman, in r²SCAN+rVV10 without spin, by our plane-wave PAW DFT code. That relaxed the cell's atoms again at its volume, to 0.003 eV/Å, and found its force constants by perturbation theory, at 500 eV and Γ. They were interpolated to 4×4×4 wavevectors, with the long-ranged forces of the Born charges. A mode's diffusivity sums its couplings to the others by the heat flux, and we gave that sum's delta function a Gaussian's standard deviation of 1.7 meV, which is four spacings of the lower half of the modes. The modes have Bose–Einstein statistics, and the structure is frozen at every temperature. Anharmonicity, the long free paths of sound waves, any electrons' heat and a film's interfaces are left out.", "known_error": "It usually reads low, and it failed its check on films. For about 55 bulk oxide glasses at room temperature, it gave a median 0.8 of the measured value, and 0.65 to 1.1 for eight in ten. About a quarter of those were measured as diffusivities, which we multiplied by our own heat capacities. For 19 oxide and nitride films the median was 0.8 too, but that range was 0.5 to 1.6, and it predicted the changes between one laboratory's films no better than assuming none. In–Zn and In–Ga–Zn oxides read 0.45 to 0.75, and no oxide of Hf or Zr could be checked. Other temperatures are nearly unchecked, and the cold values can be much lower still, as Si₃N₄'s was at 100 K.", "cautions": ["Some of these results are doubtful; see the notes after them."], "at_300_k_w_per_m_k": 0.855, "along_x_y_and_z_at_300_k_w_per_m_k": [0.787, 0.965, 0.814], "by_temperature_w_per_m_k": {"100 K": 0.426, "150 K": 0.59, "200 K": 0.707, "250 K": 0.792, "300 K": 0.855, "400 K": 0.944, "500 K": 1.0, "600 K": 1.04}, "notes_on_the_results": {"cautions": ["In this cell, some interpolated modes away from Γ are imaginary, and are left out."]}}, "dielectric_response": {"method": "Perturbation theory in r²SCAN+rVV10 by our DFT code, on a shifted 2×2×2 mesh, with the ions' part from the harmonic modes at Γ. One soft mode can dominate that part in a cell.", "known_error": "These weren't themselves checked against measurements. In 356 oxide cells both constants were a median 2% above those of a method in VASP, whose static constant erred by about 25% against measured oxides. That one was 1.6 to 1.8 times too high for five of nine films with much La or Zr, and only 0.4 to 0.6 of the four highest measured constants, those of Nb₂O₅, SrTa₂O₆, LaLuO₃ and a bismuth borate.", "electronic_dielectric_constant": 2.37, "static_dielectric_constant": 6.07, "mean_born_charges_e": {"Al": 2.76, "B": 2.19, "Mg": 2.06, "O": -1.61, "Si": 3.13}}, "notes_on_the_results": {"caution": ["In this cell, as last relaxed in r²SCAN+rVV10 by our DFT code, boron has only two neighbours within 2 Å at 1 of 23 sites. The learned potential's fast quench often leaves such atoms, which a real glass needn't have. In r²SCAN+rVV10, cells with them typically have a harmonic mode at 1,800 to 2,100 cm⁻¹, which cells without them lack."]}, "run_times": ["r²SCAN+rVV10 relaxation, perturbation theory with a field and Allen–Feldman sums in our DFT code (101 atoms): 358 s on 16 vCPUs (AMD EPYC)."]}